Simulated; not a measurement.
{"formula": "Ru2PtGa4", "space_group": "I4/mmm", "property": "orbital make-up of the electronic states", "method": {"name": "r²SCAN, with Löwdin's projections of the states", "program": "our DFT code", "known_error": "In our tests on 61 crystals, our DFT code and VASP agreed within 0.05 eV on a centre and 1 point on a share nine times in ten, but another choice of orbitals often changes a share by 10 to 60% of itself, and typically moves a centre by 0.1 eV, or by 0.3 for an early metal's d and 0.7 for a metal's p."}, "notes": ["Our DFT code projects the states on free atoms' orbitals, made orthogonal by Löwdin's method, and our own script averages over energy, so counts and shares are approximate.", "A shell's centre is the mean energy of the middle 80% of its filled states, over all its element's atoms, and its marks are the means around their 10% and 90% points. Its count includes its share of the bonds, so a formally empty shell has one too.", "Energies are from the Fermi level, and states are counted down to −12 eV, or −17 for Ga 4s and Ga 4p. A shell may have gaps between its marks, so its centre is a mean and needn't be a level. Weight in a distant band can pull a mark far out, and the centre too.", "Densities of states are of both spins, and are converged to about 5%, except beside narrow peaks and in dips. Those at the Fermi level are averaged over about 0.1 eV, so beside a steep edge they take in its tail.", "The rest of the states lies in shells that aren't named, such as most elements' outer s, or in no orbital, as between the atoms. Most metals' empty p shells aren't projected on, so their neighbours' counts and shares take in part of that weight.", "These states are calculated without spin–orbit coupling, which would split Pt 5d."], "values": {"filled_shells": {"Ru 4d": {"electrons_per_atom": 7.6, "centre_eV": -2.63, "lower_mark_eV": -5.7, "upper_mark_eV": -1.1}, "Pt 5d": {"electrons_per_atom": 8.9, "centre_eV": -4.64, "lower_mark_eV": -6.9, "upper_mark_eV": -2.2}, "Ga 4s": {"electrons_per_atom": 1.0, "centre_eV": -7.85, "lower_mark_eV": -10.3, "upper_mark_eV": -4.0}, "Ga 4p": {"electrons_per_atom": 2.0, "centre_eV": -4.58, "lower_mark_eV": -8.9, "upper_mark_eV": -1.4}}, "states_at_the_fermi_level_per_eV_per_atom": 0.43, "mean_states_per_eV_per_atom_in_ranges_from_the_fermi_level": {"−1.5 to 0 eV": 0.41, "−0.3 to 0 eV": 0.35, "0 to 0.3 eV": 0.4, "0 to 1.5 eV": 0.42}, "shares_at_the_fermi_level_percent": {"Ru 4d": 45, "Ga 4p": 32, "Pt 5d": 10, "Ga 4s": 7, "the rest": 6}, "states_at_the_fermi_level_per_eV_per_atom_of_its_element": {"Ru 4d": 0.67, "Pt 5d": 0.31, "Ga 4s": 0.054, "Ga 4p": 0.24}}, "structure": {"cell": {"a": 5.939, "c": 6.036}, "sites": [["Ru", "4c", 0, 0.5, 0], ["Pt", "2a", 0, 0, 0], ["Ga", "8f", 0.25, 0.25, 0.25]], "relaxed_in": "r²SCAN", "starting_structure": "a calculated one from the Alexandria database"}, "ground_state": {"method": "r²SCAN", "program": "our DFT code", "energy_above_hull_meV_per_atom": 93, "magnetic_order": "none"}, "notes_on_the_results": {"notes": ["Within 1.5 eV of the Fermi level the density of states, per eV and atom and averaged over about 0.1 eV, is highest (0.80) at the lower end of that range. Within 1.5 eV of the Fermi level it is lowest (0.21) at −0.40 eV."]}, "run_times": {"this_property": ["Our DFT code, r²SCAN single point with density of states (7 atoms, 9×9×9 k-mesh, 16×16×16 k-mesh for the density of states): 13 s on 16 vCPUs (Intel Xeon)."]}}